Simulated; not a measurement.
{"formula": "TlHgCl3", "space_group": "Pnma", "property": "the gap in a hybrid made for molecules, with unscreened exchange at long range", "method": {"name": "a long-range corrected hybrid, starting from the crystal as relaxed in r²SCAN+rVV10", "program": "dft", "settings": {"hybrid": "CAM-B3LYP"}, "run_in": "CAM-B3LYP", "as_run": ["The DFT code calculated the crystal as relaxed in r²SCAN+rVV10, with no atom moved, in CAM-B3LYP, which has 19% exact exchange at short range and 65% at long range, with parameters fitted to molecules."], "in_general": "CAM-B3LYP (Yanai et al., 2004) and LC-ωPBE (Vydrov and Scuseria, 2006) lack a crystal's screening. Spin–orbit coupling and zero-point motion are left out. Allowing for those, in our tests CAM-B3LYP's gaps were 1 to 3 eV too wide in semiconductors and main-group oxides, and LC-ωPBE's 4 to 5, reaching 5 and 7 with partly filled d shells. CAM-B3LYP was within about 1 eV in alkali halides and alkaline-earth fluorides. The DFT code gives the levels and the moments. Our own scripts find the band edges, taking levels between the k-mesh's points from a like hybrid of shorter range.", "caveats": ["Spin–orbit coupling, which is left out, may narrow this gap. In our tests on 202 insulators with thallium, pooled over methods from PBE and r²SCAN to hybrids and G₀W₀, it took 0.15 eV off the gap in the median, and up to 1.0."]}, "notes": ["The DFT code calculated the crystal as relaxed in r²SCAN+rVV10, with no atom moved, in CAM-B3LYP, which has 19% exact exchange at short range and 65% at long range, with parameters fitted to molecules."], "structure": {"cell": {"a": 8.911, "b": 4.275, "c": 14.072}, "sites": [["Tl", "4c", 0.0601, 0.25, 0.1704], ["Hg", "4c", 0.3268, 0.25, 0.95], ["Cl", "4c", 0.2201, 0.25, 0.7909], ["Cl", "4c", 0.3441, 0.25, 0.5134], ["Cl", "4c", 0.4594, 0.25, 0.1044]], "relaxed_in": "r²SCAN+rVV10", "starting_structure": "a calculated one from the Materials Project"}, "values": {"band_gap_by_CAM-B3LYP_in_eV": 6.25}, "notes_on_the_results": {"notes": ["Band gap (CAM-B3LYP): 6.25 eV, direct, at the zone-boundary point k = (0, 0, 0.5). Spin–orbit coupling, which is left out, may narrow this gap. In our tests on 202 insulators with thallium, pooled over methods from PBE and r²SCAN to hybrids and G₀W₀, it took 0.15 eV off the gap in the median, and up to 1.0. r²SCAN+rVV10's own gap is 2.76 eV, and direct. Here k is in the reciprocal axes of the conventional cell."]}, "run_times": {"this_calculation": ["CAM-B3LYP single point (20 atoms, 24 k-points): 74 s on 32 vCPUs (AMD EPYC).", "The DFT code, double-range-separated hybrid single point with band energies (20 atoms, 24 k-points, bands at 7 k-points): 1.7 min on 32 vCPUs (AMD EPYC).", "Together these used 94 vCPU-minutes."]}}